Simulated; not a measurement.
{"formula": "LiGeSe2", "space_group": "P-1", "property": "spin–orbit splittings at the band edges", "method": {"name": "r²SCAN with spin–orbit coupling", "program": "dft", "known_error": "In our tests on 11 semiconductors with no atom heavier than tellurium, r²SCAN's split-off energies were typically 5% under the measured ones (in Carrier and Wei, arXiv:cond-mat/0403409), while its gaps are usually too narrow, and its spin splittings have had only one test against measurement (Sakano et al., arXiv:1205.3005)."}, "notes": ["The bands, and so the gap, were made self-consistent with spin–orbit coupling, with no atom moved.", "The crystal has an inversion, which with time reversal keeps every level twofold, so no band's spins are split.", "Coordinates of k are in the reciprocal axes of the conventional cell.", "The remaining notes are on the crystal's structure and ground state.", "The gap in r²SCAN is typically 20 to 30% too narrow, by our tests."], "values": {"r²SCAN_gap_without_the_coupling_eV": 1.55, "r²SCAN_gap_with_the_coupling_eV": 1.54, "valence_top_at": "Γ", "conduction_bottom_at": "zone-boundary point k = (0, 0.5, 0.5)", "valence_spin_splitting_meV": 0, "valence_spin_splitting_coefficient_α_eV_Å": 0, "conduction_spin_splitting_meV": 0, "conduction_spin_splitting_coefficient_α_eV_Å": 0}, "measured": ["Measured: band gap 2.08 eV (UV-visible-NIR diffuse reflectance)."], "structure": {"cell": {"a": 6.873, "b": 8.739, "c": 10.722, "alpha": 74.21, "beta": 76.09, "gamma": 68.93}, "sites": [["Li", "1a", 0, 0, 0], ["Li", "1f", 0.5, 0, 0.5], ["Li", "2i", 0.0093, 0.3525, 0.6913], ["Li", "2i", 0.4697, 0.3136, 0.176], ["Ge", "2i", 0.0405, 0.0275, 0.2948], ["Ge", "2i", 0.0521, 0.742, 0.5962], ["Ge", "2i", 0.0674, 0.616, 0.947], ["Se", "2i", 0.231, 0.3289, 0.4197], ["Se", "2i", 0.2391, 0.1417, 0.0957], ["Se", "2i", 0.2438, 0.0181, 0.7482], ["Se", "2i", 0.2605, 0.6643, 0.0712], ["Se", "2i", 0.2735, 0.5305, 0.7441], ["Se", "2i", 0.2945, 0.7849, 0.3965]], "relaxed_in": "r²SCAN", "starting_structure": "a measured one from the Crystallography Open Database"}, "ground_state": {"method": "r²SCAN", "program": "dft", "energy_above_hull_meV_per_atom": 0, "magnetic_order": "none"}, "notes_on_the_results": {"notes": ["Without the coupling, neither edge is a threefold level that lies clear of the other bands, so no split-off energy is given."]}, "run_times": {"this_property": ["r²SCAN+SOC single point with band energies (24 atoms, 18 k-points, with a search for the band edges over many further k-points): 37 s on 16 vCPUs (AMD EPYC)."]}}